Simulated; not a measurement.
{"formula": "C6H6N2O4", "space_group": "Pc", "property": "Bader charges", "method": {"name": "r²SCAN+rVV10, with Bader's analysis of the density", "program": "our DFT code", "known_error": "In our tests on over 100 crystals, our DFT code's and VASP's mean charges of an element differed by 0.01 e in the median, and by about 0.3 e at most, in perchlorates, where our DFT code's match a calculation with all the electrons."}, "notes": ["Sites are numbered by element in the order of the structure's list, and are given only where an element's atoms differ by 0.05 e or more.", "A Bader charge is not an oxidation state: in a salt it's usually smaller, and in an alloy it also counts how the atoms share the space.", "Our own script averages the atoms' charges, and gives any maximum of the density on a bond between two like atoms of a non-metal or metalloid to those atoms.", "The remaining notes are on the crystal's structure and ground state.", "In a crystal of molecules, the gap in r²SCAN+rVV10 was typically 35 to 45% narrower than by G₀W₀ in our tests."], "values": {"mean_charges_e": {"C": 0.99, "H": 0.29, "O": -1.25, "N": -1.33}, "charges_of_unlike_sites_e": {"C1": 0.35, "C2": 1.98, "C3": 1.73, "C4": 0.05, "C5": 0.41, "C6": 1.4, "H1": 0.12, "H2": 0.54, "H3": 0.66, "H4": 0.14, "H5": 0.15, "H6": 0.11}, "mean_basin_volumes_Å3": {"C": 7.0, "H": 4.1, "O": 16.9, "N": 12.2}}, "structure": {"cell": {"a": 5.037, "b": 4.461, "c": 14.719, "beta": 106.22}, "sites": [["C", "2a", 0, 0.0104, 0], ["C", "2a", 0.1153, 0.0529, 0.8521], ["C", "2a", 0.2639, 0.1248, 0.0685], ["C", "2a", 0.6927, 0.4801, 0.7884], ["C", "2a", 0.742, 0.3508, 0.8747], ["C", "2a", 0.8556, 0.3917, 0.7279], ["H", "2a", 0.0219, 0.2316, 0.496], ["H", "2a", 0.1778, 0.1196, 0.7215], ["H", "2a", 0.5565, 0.4166, 0.0892], ["H", "2a", 0.5331, 0.3529, 0.2654], ["H", "2a", 0.6218, 0.4076, 0.9229], ["H", "2a", 0.8271, 0.0567, 0.0289], ["O", "2a", 0.3028, 0.1273, 0.381], ["O", "2a", 0.361, 0.0032, 0.1451], ["O", "2a", 0.3744, 0.3565, 0.039], ["O", "2a", 0.8322, 0.4864, 0.646], ["N", "2a", 0.0577, 0.1838, 0.7646], ["N", "2a", 0.9434, 0.1412, 0.9063]], "relaxed_in": "r²SCAN+rVV10", "starting_structure": "a measured one from the Crystallography Open Database"}, "ground_state": {"method": "r²SCAN+rVV10", "program": "our DFT code", "energy_above_hull_meV_per_atom": 148, "magnetic_order": "none"}, "notes_on_the_results": {"notes": ["The remaining notes are on the crystal's structure and ground state.", "Its volume ends 6% smaller than in the measured structure from which it began. The calculation leaves out thermal and zero-point expansion."]}, "run_times": {"this_property": ["Our DFT code, r²SCAN+rVV10 single point with Bader charges (36 atoms, 120 k-points): 27 s on 16 vCPUs (AMD EPYC)."]}}